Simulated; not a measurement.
{"formula": "Fr3Ag2F9", "space_group": "P-3m1", "property": "refractive index and optical absorption", "method": {"name": "r²SCAN by independent particles, moved to HSE06's gap, without excitons, local fields, phonons or spin–orbit coupling", "program": "dft", "known_error": "We have no test on magnets, and in our tests on 54 other crystals with direct gaps over 1.2 eV, it missed the refractive index measured below the gap by 3% on average."}, "notes": ["The onsets share the error of HSE06's gap. We have no test on such magnets, and in our tests on 44 magnetic insulators of 3d metals HSE06 missed the measured gap by 0.7 eV on average.", "Coordinates of k are in the reciprocal axes of the conventional cell.", "The remaining notes are on the crystal's structure and ground state.", "Nearly all the compounds of Fr from which the hull is built are copies of like elements' compounds, so a missing competing phase is likelier than usual.", "r²SCAN can choose the wrong magnetic order, or give one to a crystal that really has none."], "caution": "Some of these results are doubtful; see the notes after them.", "values": {"refractive_index_at_long_wavelengths": 1.94, "electronic_permittivity": 3.75, "refractive_index_at_589_nm": 2.19, "refractive_index_at_589_nm_by_polarisation": {"across c": 2.23, "along c": 2.12}, "birefringence_at_long_wavelengths": 0.051, "birefringence_at_589_nm": 0.104, "abbe_number": 3.1, "onset_of_direct_absorption_at_1_per_μm_eV": 2.92, "onset_above_band_gap_eV": 0.01, "onset_of_direct_absorption_at_10_per_μm_eV": 2.92, "direct_absorption_at_589_nm_per_μm": 0, "efficiency_of_an_ideal_solar_cell_0.5_μm_thick_by_direct_absorption_percent": 5.6}, "structure": {"cell": {"a": 6.365, "c": 8.059}, "sites": [["Fr", "1a", 0, 0, 0], ["Fr", "2d", "1/3", "2/3", 0.3614], ["Ag", "2d", "1/3", "2/3", 0.8578], ["F", "3e", 0.5, 0, 0], ["F", "6i", 0.1845, 0.8155, 0.709]], "relaxed_in": "r²SCAN", "starting_structure": "a guess, made by putting other elements into another crystal's structure, with its cell estimated from like compounds, by learned potentials and a fit to DFT's volumes"}, "ground_state": {"method": "r²SCAN", "program": "dft", "energy_above_hull_meV_per_atom": 25, "magnetic_order": "antiferromagnetic"}, "notes_on_the_results": {"notes": ["Every transition is moved up by 1.53 eV, which makes the least direct gap 2.92 eV, as in HSE06. That is also its band gap, to within 0.02 eV.", "The transition across r²SCAN's least direct gap, at a point near k = (0.44, 0.11, 0.47), is weak: its Kane energy 2|p|²/m is 0.24 eV, as a mean over polarisations (0.34 across c and 0.04 along c). No transition at that point up to 3.0 eV higher has a mean Kane energy of 1 eV. But absorption is strong just above that gap, so the transition across the least direct gap doesn't describe the edge.", "Up to 10 eV, the mean ε₂, smoothed by 0.1 eV, has peaks of 12 at 3.2 eV, 0.89 at 4.8 eV and 3.7 at 5.6 eV.", "Sunlight (AM1.5G) offers 2.4 mA/cm² above the band gap of 2.91 eV, of which a film 500 nm thick on a mirror, with no reflection at its front, absorbs 2.3. With only the radiative loss of a perfect absorber with that gap, a film's efficiency would be 5.6%. That is as uncertain as the absorption near the edge.", "The shift exceeds the gap that it corrects, so the strength of the absorption near the edge is uncertain. Where that absorption is strong, the index is uncertain too, even at long wavelengths. In a magnet one shift for all transitions is crude, and those within an ion's own shell, which colour many such crystals, are missing.", "The remaining notes are on the crystal's structure and ground state.", "Without a U, the gap in r²SCAN of a compound with moments on an open d shell can be several times too narrow."]}, "run_times": {"this_property": ["HSE06 single point with band energies (14 atoms, 36 k-points, bands at 4 k-points, spin-polarised): 62 s on 32 vCPUs (Intel Xeon).", "r²SCAN single point with independent-particle optics, 2 runs (14 atoms, 144 k-points, spin-polarised): 2.6 min (1 k-point for the optics, 20 empty bands) and 30 min (55 empty bands, k·p interpolation between the k-points) on 4 vCPUs (Intel Xeon).", "Together these used 2.7 vCPU-hours."]}}